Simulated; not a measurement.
{"material": "amorphous SiO₂/largely crystalline HfO₂ with an oxide layer of 75% Tc and 25% Ge", "family": "dipole layers between amorphous silica and largely crystalline hafnia", "design": {"dopant": "Ge", "codopant": "Tc", "share": 75}, "added_cations_1e14_per_cm2": {"Ge": 1.81, "Tc": 5.44}, "method": "Learned potentials made this structure. NEP89 quenched the two films, and PET-MAD relaxed them, and then, with every mass set to 25 u, melted the middle of the stack at 5000 K, held it at 3200 K for 4.5 ps, cooled it to 1400 K in 9 ps and then to 100 K, and relaxed it. r²SCAN at 500 eV (PAW, Γ point, dipole correction) then relaxed it for up to 12 steps, towards 0.12 eV/Å. Atoms tagged 0 stayed where the potentials put them, and those tagged 2 moved as one body. The undoped stacks' and crystalline oxides' values were calculated beforehand in the DFT code, with the same PAW files. A threshold shift is the vacuum step of a blank, which is the same stack with a layer of HfO₂, less this stack's. In trials with Tc alone, no chain of bonds joined the silica to the hafnia in 8 of 11 cells. The shift of such a cell is that of two separate faces with the oxide between them, and not of a bonded gate stack.", "check_against_measurements": "This method missed its check: for six elements, differences between mean shifts were 0.32 V off, where 0.25 was allowed and predicting no change gives 0.44. That supports a large change's direction, and not its size. The other quantities are unchecked. No measured shift was compared for Ge. No measured shift was compared for Tc.", "limits": "There is no silicon channel, gate metal or fixed charge, and the layer was put at the interface by hand. The potentials have no explicit long-range electrostatics. PET-MAD's energies favour large dipoles more than r²SCAN's do, so it probably exaggerates differences between layers. The slab's free faces can set its gap. The melt's height is fixed by an assumed volume for each oxide, which the added thickness mostly repeats.", "note": "This is one small glass. Its step scatters from glass to glass by 0.6 to 1.2 V, depending on the layer, so only the mean of many is a prediction. A state's shares are as the DFT code divides it among the atoms, and another division would give other shares.", "zero_of_the_shifts": "The blank only adds HfO₂ to HfO₂, which should shift nothing, yet its vacuum step lies 0.26 ± 0.05 V from that of the stack with no layer, for an unknown cause. So the zero of these shifts is unsure by about that much, and those from the blank were mostly more negative than the measured ones.", "r2SCAN": {"vacuum_step_hafnia_less_silica_eV": -0.017, "slab_gap_eV": 1.434, "highest_filled_state_shares": {"O": 0.95, "Si": 0.0, "Hf": 0.05, "Tc": 0.0, "Ge": 0.0}, "lowest_empty_state_shares": {"O": 0.5, "Si": 0.01, "Hf": 0.0, "Tc": 0.48, "Ge": 0.01}, "threshold_shift_V": -1.591, "largest_force_left_eV_per_angstrom": 0.559, "dopants": {"Ge": {"effective_coordination_number": 3.8, "oxygen_bond_angstrom": 1.754, "share_of_its_oxygens_on_Si": 0.0, "share_of_its_oxygens_on_Hf": 0.88}, "Tc": {"effective_coordination_number": 3.85, "oxygen_bond_angstrom": 1.716, "share_of_its_oxygens_on_Si": 0.08, "share_of_its_oxygens_on_Hf": 0.32}}, "Si_O_Si_bridges": 47, "oxygens_on_one_Si": 2, "O_O_bonds": 0}, "structure_from_the_learned_potentials": {"cell_angstrom": [10.5, 10.5, 32.0], "elements": "O O O Si O Si O Si O O O Si Si O Si O Si O O Si O O O Si Si O O O Si Si O Si O Si O Si O Si O Si O O Si O Si O O O O Si O O O O O O O O O O Si O Si O Si O O O O O Si O Hf Hf O Hf O O O O O O Hf O Hf Hf O Hf O Hf O O O O O Hf Hf Hf O O Hf O Hf O O O O Hf Hf O O O Hf O O O Hf O O Hf O O O Hf O O O O O O Hf O Hf O O O Hf O O Hf O O Hf O O O Tc Ge O Tc O O O O O O Tc Tc O O Tc O Ge O O Tc O O O O O O O O O O O", "tags": "111010011010001111101001000000111001010101100100101101010011110010001110222112122122121111221112111212121121212122121122212221212111212212121221111111111111111111111111111111111", "positions_angstrom": [[2.668, 5.688, 10.181], [3.938, 1.923, 12.267], [4.375, 0.425, 10.047], [3.048, 6.274, 8.718], [5.944, 6.235, 10.279], [3.704, 4.766, 6.253], [3.866, 1.414, 7.763], [4.313, 0.419, 11.676], [0.458, 9.108, 12.376], [5.513, 8.206, 5.638], [5.935, 7.783, 12.441], [8.765, 9.824, 6.571], [5.03, 0.634, 8.58], [2.208, 0.648, 5.814], [1.972, 8.88, 11.768], [5.821, 10.377, 12.076], [5.68, 7.442, 9.228], [8.174, 8.834, 11.83], [8.393, 1.571, 10.113], [8.962, 6.721, 6.762], [3.176, 9.88, 12.274], [8.94, 5.704, 8.042], [10.147, 10.12, 5.726], [2.863, 5.837, 11.784], [7.987, 1.631, 8.557], [7.657, 6.452, 5.791], [0.04, 3.918, 9.199], [5.44, 9.821, 7.689], [5.764, 9.775, 6.082], [8.961, 4.293, 8.838], [2.994, 4.177, 15.582], [6.574, 9.002, 11.602], [0.734, 1.282, 9.333], [3.611, 1.467, 6.163], [2.461, 5.691, 5.65], [5.805, 6.275, 11.894], [8.666, 0.412, 7.761], [8.924, 1.9, 11.593], [1.766, 6.825, 7.897], [0.779, 10.159, 9.353], [6.324, 6.992, 7.836], [8.21, 4.491, 10.263], [2.594, 2.888, 12.233], [6.371, 1.542, 8.63], [6.106, 6.777, 6.23], [9.208, 0.54, 12.37], [8.414, 3.063, 7.908], [5.112, 5.533, 5.827], [1.888, 9.321, 10.2], [1.471, 6.856, 6.288], [6.266, 8.758, 10.001], [9.887, 9.69, 10.071], [4.819, 0.511, 5.486], [2.348, 4.474, 12.543], [8.879, 8.308, 7.167], [6.907, 5.285, 12.496], [3.632, 4.993, 7.873], [3.628, 3.132, 5.84], [2.273, 7.32, 12.11], [10.328, 2.673, 11.424], [9.575, 9.616, 11.671], [2.286, 1.079, 15.944], [1.202, 9.896, 6.233], [1.726, 8.403, 5.753], [8.153, 4.489, 11.886], [1.096, 9.805, 7.837], [4.09, 7.516, 8.916], [7.354, 10.024, 5.754], [7.984, 2.944, 12.381], [2.211, 2.831, 10.653], [0.714, 2.718, 10.067], [10.402, 6.494, 6.02], [4.217, 9.469, 26.08], [9.473, 9.464, 26.092], [5.363, 0.716, 26.514], [0.683, 7.96, 21.197], [1.769, 4.197, 22.821], [0.437, 2.464, 24.695], [4.33, 6.253, 20.909], [5.689, 5.968, 24.695], [5.359, 4.219, 26.509], [2.828, 6.107, 17.767], [4.213, 5.966, 26.079], [8.219, 2.464, 24.509], [8.404, 5.312, 19.274], [1.554, 0.716, 24.977], [10.113, 9.86, 21.325], [6.806, 1.931, 19.11], [8.44, 1.55, 20.3], [8.242, 6.047, 22.405], [0.44, 9.466, 24.697], [8.214, 5.968, 24.508], [9.956, 2.283, 22.148], [9.219, 5.008, 21.045], [1.889, 0.563, 22.815], [1.549, 7.715, 24.973], [3.078, 2.615, 22.304], [0.039, 1.22, 20.64], [1.912, 8.842, 19.938], [2.923, 0.721, 26.452], [5.744, 7.964, 21.071], [0.116, 7.71, 26.507], [2.836, 5.825, 22.325], [5.359, 7.716, 26.51], [9.806, 7.399, 19.559], [4.394, 1.044, 22.551], [8.177, 0.716, 26.47], [3.128, 7.426, 19.271], [4.214, 2.466, 26.082], [7.251, 9.18, 20.763], [2.962, 5.963, 24.49], [7.111, 4.268, 22.761], [1.55, 4.214, 24.974], [2.968, 9.477, 24.492], [6.235, 2.503, 21.057], [5.694, 9.469, 24.7], [7.982, 2.367, 22.216], [5.284, 5.335, 16.586], [2.92, 4.217, 26.448], [9.471, 2.462, 26.092], [0.434, 5.963, 24.691], [7.375, 0.619, 22.893], [8.174, 7.717, 26.465], [6.805, 4.217, 24.991], [0.116, 4.213, 26.509], [8.639, 4.814, 15.301], [2.967, 2.464, 24.491], [6.039, 8.6, 16.758], [2.92, 7.718, 26.442], [4.689, 0.298, 16.275], [8.357, 9.388, 22.329], [9.498, 7.605, 22.39], [9.468, 5.962, 26.091], [7.958, 6.85, 17.773], [8.173, 4.215, 26.465], [8.223, 9.474, 24.509], [5.612, 4.428, 21.096], [0.12, 0.713, 26.512], [1.769, 7.587, 22.868], [6.809, 0.717, 24.994], [3.044, 0.705, 18.716], [5.693, 2.466, 24.701], [6.804, 7.717, 24.992], [2.178, 3.219, 17.994], [0.098, 0.226, 14.742], [5.828, 0.17, 18.688], [4.938, 9.641, 17.465], [3.43, 10.132, 22.777], [1.976, 2.027, 20.623], [9.188, 8.079, 18.028], [6.955, 7.733, 22.899], [9.661, 4.28, 18.187], [8.829, 7.388, 14.395], [9.467, 5.21, 12.54], [3.808, 3.486, 20.488], [10.484, 2.647, 16.007], [9.504, 5.852, 14.302], [1.014, 1.583, 15.016], [3.559, 6.824, 15.074], [4.161, 8.768, 22.038], [3.184, 2.364, 19.018], [1.625, 2.195, 13.403], [9.655, 2.618, 17.69], [0.604, 5.904, 14.808], [8.024, 2.08, 17.527], [3.659, 5.601, 16.229], [4.345, 4.298, 22.684], [0.099, 1.546, 18.64], [10.376, 8.04, 16.849], [4.99, 8.181, 19.279], [4.818, 2.595, 18.418], [1.788, 6.336, 20.614], [6.879, 4.098, 19.25], [3.38, 8.798, 17.556], [4.374, 5.744, 12.3], [6.922, 6.198, 20.802], [8.598, 9.639, 18.144]]}, "structure_after_r2SCAN": {"cell_angstrom": [10.5, 10.5, 32.0], "elements": "O O O Si O Si O Si O O O Si Si O Si O Si O O Si O O O Si Si O O O Si Si O Si O Si O Si O Si O Si O O Si O Si O O O O Si O O O O O O O O O O Si O Si O Si O O O O O Si O Hf Hf O Hf O O O O O O Hf O Hf Hf O Hf O Hf O O O O O Hf Hf Hf O O Hf O Hf O O O O Hf Hf O O O Hf O O O Hf O O Hf O O O Hf O O O O O O Hf O Hf O O O Hf O O Hf O O Hf O O O Tc Ge O Tc O O O O O O Tc Tc O O Tc O Ge O O Tc O O O O O O O O O O O", "tags": "111010011010001111101001000000111001010101100100101101010011110010001110222112122122121111221112111212121121212122121122212221212111212212121221111111111111111111111111111111111", "positions_angstrom": [[2.669, 5.707, 10.178], [4.085, 1.99, 12.15], [4.388, 0.385, 10.031], [3.048, 6.274, 8.718], [5.959, 6.238, 10.276], [3.704, 4.766, 6.253], [3.866, 1.414, 7.763], [4.386, 0.442, 11.654], [0.511, 9.12, 12.373], [5.513, 8.206, 5.638], [5.964, 7.797, 12.422], [8.765, 9.824, 6.571], [5.03, 0.634, 8.58], [2.208, 0.648, 5.814], [2.032, 8.925, 11.774], [5.887, 10.393, 12.044], [5.684, 7.443, 9.231], [8.221, 8.83, 11.813], [8.415, 1.578, 10.113], [8.962, 6.721, 6.762], [3.221, 9.951, 12.281], [8.94, 5.704, 8.042], [10.147, 10.12, 5.726], [2.907, 5.864, 11.776], [7.987, 1.631, 8.557], [7.657, 6.452, 5.791], [0.04, 3.918, 9.199], [5.44, 9.821, 7.689], [5.764, 9.775, 6.082], [8.961, 4.293, 8.838], [3.204, 4.233, 15.426], [6.623, 9.005, 11.586], [0.762, 1.299, 9.289], [3.611, 1.467, 6.163], [2.461, 5.691, 5.65], [5.847, 6.282, 11.895], [8.666, 0.412, 7.761], [8.971, 1.9, 11.594], [1.766, 6.825, 7.897], [0.812, 10.179, 9.355], [6.324, 6.992, 7.836], [8.218, 4.505, 10.258], [2.716, 2.917, 12.121], [6.371, 1.542, 8.63], [6.106, 6.777, 6.23], [9.251, 0.543, 12.384], [8.414, 3.063, 7.908], [5.112, 5.533, 5.827], [1.936, 9.371, 10.206], [1.471, 6.856, 6.288], [6.296, 8.754, 9.988], [9.928, 9.718, 10.082], [4.819, 0.511, 5.486], [2.39, 4.474, 12.478], [8.879, 8.308, 7.167], [6.969, 5.318, 12.494], [3.632, 4.993, 7.873], [3.628, 3.132, 5.84], [2.367, 7.368, 12.087], [10.391, 2.642, 11.411], [9.621, 9.626, 11.683], [3.34, 1.286, 15.532], [1.202, 9.896, 6.233], [1.726, 8.403, 5.753], [8.198, 4.5, 11.883], [1.096, 9.805, 7.837], [4.09, 7.516, 8.916], [7.354, 10.024, 5.754], [8.039, 2.958, 12.37], [2.268, 2.849, 10.564], [0.747, 2.723, 10.042], [10.402, 6.494, 6.02], [5.32, 9.328, 26.055], [10.577, 9.324, 26.067], [6.466, 0.576, 26.489], [1.783, 7.832, 21.187], [2.856, 4.053, 22.786], [1.54, 2.324, 24.67], [5.411, 6.098, 20.882], [6.792, 5.827, 24.67], [6.463, 4.078, 26.484], [3.729, 5.978, 17.713], [5.316, 5.825, 26.054], [9.322, 2.324, 24.484], [9.416, 5.146, 19.256], [2.658, 0.576, 24.952], [11.182, 9.712, 21.299], [7.809, 1.733, 19.148], [9.518, 1.429, 20.283], [9.321, 5.908, 22.378], [1.543, 9.325, 24.672], [9.318, 5.827, 24.483], [11.05, 2.139, 22.133], [10.27, 4.853, 21.005], [2.96, 0.402, 22.776], [2.652, 7.574, 24.948], [4.172, 2.469, 22.279], [1.11, 1.065, 20.636], [3.034, 8.709, 19.93], [4.026, 0.58, 26.427], [6.827, 7.82, 21.019], [1.22, 7.57, 26.482], [3.92, 5.679, 22.3], [6.462, 7.576, 26.485], [10.948, 7.303, 19.474], [5.471, 0.887, 22.53], [9.281, 0.576, 26.445], [4.184, 7.273, 19.234], [5.317, 2.325, 26.056], [8.34, 9.031, 20.716], [4.065, 5.822, 24.465], [8.195, 4.135, 22.745], [2.654, 4.074, 24.949], [4.071, 9.336, 24.467], [7.298, 2.346, 21.076], [6.798, 9.328, 24.675], [9.078, 2.237, 22.207], [5.747, 5.196, 15.866], [4.023, 4.077, 26.423], [10.574, 2.321, 26.066], [1.538, 5.822, 24.666], [8.479, 0.477, 22.858], [9.277, 7.576, 26.44], [7.908, 4.076, 24.966], [1.219, 4.072, 26.484], [9.158, 4.697, 15.318], [4.07, 2.323, 24.466], [7.121, 8.464, 16.712], [4.023, 7.578, 26.417], [5.701, 0.134, 16.254], [9.429, 9.239, 22.296], [10.585, 7.452, 22.332], [10.572, 5.822, 26.066], [9.024, 6.666, 17.757], [9.276, 4.075, 26.44], [9.326, 9.333, 24.484], [6.679, 4.282, 21.084], [1.224, 0.573, 26.487], [2.872, 7.461, 22.841], [7.912, 0.577, 24.969], [4.043, 0.58, 18.581], [6.797, 2.326, 24.676], [7.907, 7.577, 24.967], [3.257, 3.135, 17.971], [1.139, -0.07, 14.899], [6.837, -0.015, 18.682], [5.983, 9.467, 17.427], [4.505, 9.973, 22.748], [3.064, 1.858, 20.576], [10.271, 7.895, 17.948], [8.042, 7.588, 22.86], [10.658, 4.09, 18.168], [9.077, 7.311, 14.472], [9.538, 5.213, 12.493], [4.879, 3.338, 20.47], [11.329, 2.429, 16.019], [9.807, 5.816, 14.252], [1.81, 1.452, 14.942], [3.786, 6.885, 15.0], [5.267, 8.615, 22.024], [4.22, 2.213, 18.978], [1.794, 2.122, 13.258], [10.608, 2.414, 17.762], [0.955, 5.949, 14.509], [8.992, 1.874, 17.545], [4.105, 5.562, 15.992], [5.426, 4.145, 22.672], [1.16, 1.368, 18.611], [11.398, 7.81, 16.714], [6.051, 8.013, 19.232], [5.874, 2.43, 18.413], [2.858, 6.198, 20.594], [7.918, 3.92, 19.254], [4.436, 8.598, 17.501], [4.418, 5.732, 12.284], [8.001, 6.057, 20.76], [9.692, 9.458, 18.032]]}, "run_times": ["melt and quench of 2 cells with the learned potential PET-MAD, 64 runs (177 atoms): 2,318 to 9,558 s each on 4 vCPUs (AMD EPYC, Intel Xeon).", "r²SCAN relaxation, 124 runs (177 atoms): 171 to 2,116 s each on 16 vCPUs (AMD EPYC, Intel Xeon).", "HSE06 single point, 3 runs (177 atoms): 938 to 993 s each on 16 vCPUs (AMD EPYC)."]}